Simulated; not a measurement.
{"formula": "TaWIr2", "space_group": "Pmma", "property": "orbital make-up of the electronic states", "method": {"name": "r²SCAN, with Löwdin's projections of the states", "program": "our DFT code", "known_error": "In our tests on 61 crystals, our DFT code and VASP agreed within 0.05 eV on a centre and 1 point on a share nine times in ten, but another choice of orbitals often changes a share by 10 to 60% of itself, and typically moves a centre by 0.1 eV, or by 0.3 for an early metal's d and 0.7 for a metal's p."}, "notes": ["Our DFT code projects the states on free atoms' orbitals, made orthogonal by Löwdin's method, and our own script averages over energy, so counts and shares are approximate.", "A shell's centre is the mean energy of the middle 80% of its filled states, over all its element's atoms, and its marks are the means around their 10% and 90% points. Its count includes its share of the bonds, so a formally empty shell has one too.", "Energies are from the Fermi level, and states are counted down to −12 eV, or −17 for Ta 5d and W 5d. A shell may have gaps between its marks, so its centre is a mean and needn't be a level. Weight in a distant band can pull a mark far out, and the centre too.", "Densities of states are of both spins, and are converged to about 5%, except beside narrow peaks and in dips. Those at the Fermi level are averaged over about 0.1 eV, so beside a steep edge they take in its tail.", "The rest of the states lies in shells that aren't named, such as most elements' outer s, or in no orbital, as between the atoms. Most metals' empty p shells aren't projected on, so their neighbours' counts and shares take in part of that weight.", "These states are calculated without spin–orbit coupling, which would split Ir 5d, Ta 5d and W 5d."], "values": {"filled_shells": {"Ta 5d": {"electrons_per_atom": 3.9, "centre_eV": -3.13, "lower_mark_eV": -6.0, "upper_mark_eV": -0.6}, "W 5d": {"electrons_per_atom": 4.9, "centre_eV": -3.18, "lower_mark_eV": -6.2, "upper_mark_eV": -0.8}, "Ir 5d": {"electrons_per_atom": 7.9, "centre_eV": -3.56, "lower_mark_eV": -5.9, "upper_mark_eV": -1.2}}, "states_at_the_fermi_level_per_eV_per_atom": 0.58, "mean_states_per_eV_per_atom_in_ranges_from_the_fermi_level": {"−1.5 to 0 eV": 0.82, "−0.3 to 0 eV": 0.56, "0 to 0.3 eV": 0.58, "0 to 1.5 eV": 0.54}, "shares_at_the_fermi_level_percent": {"Ta 5d": 34, "Ir 5d": 30, "W 5d": 26, "the rest": 10}, "states_at_the_fermi_level_per_eV_per_atom_of_its_element": {"Ta 5d": 0.79, "W 5d": 0.6, "Ir 5d": 0.35}}, "structure": {"cell": {"a": 3.95, "b": 3.893, "c": 7.997}, "sites": [["Ta", "2e", 0.25, 0, 0.1335], ["W", "2e", 0.25, 0, 0.6149], ["Ir", "2f", 0.25, 0.5, 0.3786], ["Ir", "2f", 0.25, 0.5, 0.8721]], "relaxed_in": "r²SCAN", "starting_structure": "a calculated one from the Alexandria database"}, "ground_state": {"method": "r²SCAN", "program": "our DFT code", "energy_above_hull_meV_per_atom": 51, "magnetic_order": "none"}, "notes_on_the_results": {"notes": ["Within 1.5 eV of the Fermi level the density of states, per eV and atom and averaged over about 0.1 eV, is highest (1.16) at the lower end of that range. Within 1.5 eV of the Fermi level it is lowest (0.37) at +0.75 eV."]}, "run_times": {"this_property": ["Our DFT code, r²SCAN single point with density of states (8 atoms, 405 k-points, 2,601-point k-mesh for the density of states): 12 s on 16 vCPUs (AMD EPYC)."]}}